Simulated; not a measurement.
{"formula": "K2AgInCl6", "space_group": "P2_1/c", "property": "electric field gradients and quadrupole couplings", "method": {"name": "r²SCAN+rVV10", "program": "dft", "known_error": "In our tests on 74 crystals, 83 quadrupole couplings of various elements lay typically 10% from the measured ones, and within 25% four times in five, though small ones can be far off."}, "notes": ["The gradients are for atoms at rest. Vzz is the tensor's principal value of largest size. A coupling is the size of eQVzz/h, for the isotope's tabulated quadrupole moment Q (Stone, IAEA, INDC(NDS)-0833, 2021). A site's number counts its element's sites in the structure's order.", "Spin–orbit coupling is left out, which can move the gradients at and beside In. In our tests it moved some heavy elements' by next to nothing, and Bi's in Bi₂Se₃ by over half.", "The remaining notes are on the crystal's structure and ground state.", "r²SCAN+rVV10 puts Cu's and Ag's filled d levels too high, so such a compound's gap is typically 1 to 2 eV too narrow, and can close."], "caution": "The crystal's structure or ground state is in some doubt; see the notes after the results.", "structure": {"cell": {"a": 6.972, "b": 7.365, "c": 12.196, "beta": 124.23}, "sites": [["K", "4e", 0.224, 0.0768, 0.7504], ["Ag", "2a", 0, 0, 0], ["In", "2d", 0.5, 0, 0.5], ["Cl", "4e", 0.1579, 0.1867, 0.4556], ["Cl", "4e", 0.274, 0.708, 0.4575], ["Cl", "4e", 0.3472, 0.0142, 0.2573]], "relaxed_in": "r²SCAN+rVV10", "starting_structure": "a calculated one from the Alexandria database"}, "values": {"sites": {"K": {"Vzz_1e21_V_per_m2": -0.62, "asymmetry": 0.35, "isotope": "39K", "quadrupole_coupling_size_MHz": 0.909, "highest_NQR_line_MHz": 0.464}, "Ag": {"Vzz_1e21_V_per_m2": 1.24, "asymmetry": 0.64}, "In": {"Vzz_1e21_V_per_m2": 0.93, "asymmetry": 0.43, "isotope": "115In", "quadrupole_coupling_size_MHz": 17.3, "highest_NQR_line_MHz": 2.85}, "Cl1": {"Vzz_1e21_V_per_m2": 12.6, "asymmetry": 0.03, "Vzz_axis": "towards a neighbouring In", "isotope": "35Cl", "quadrupole_coupling_size_MHz": 24.9, "highest_NQR_line_MHz": 12.4}, "Cl2": {"Vzz_1e21_V_per_m2": 12.9, "asymmetry": 0.01, "Vzz_axis": "towards a neighbouring In", "isotope": "35Cl", "quadrupole_coupling_size_MHz": 25.4, "highest_NQR_line_MHz": 12.7}, "Cl3": {"Vzz_1e21_V_per_m2": 13.3, "asymmetry": 0.17, "Vzz_axis": "towards a neighbouring In", "isotope": "35Cl", "quadrupole_coupling_size_MHz": 26.3, "highest_NQR_line_MHz": 13.2}}}, "ground_state": {"method": "r²SCAN+rVV10", "program": "dft", "energy_above_hull_meV_per_atom": 0, "magnetic_order": "none"}, "notes_on_the_results": {"notes": ["By Löwdin's projections, Cl1's p orbital along the axis of Vzz holds 1.71 electrons, and the two across it 1.93 each on average; Cl2's p orbital along the axis of Vzz holds 1.71 electrons, and the two across it 1.94 each on average; Cl3's p orbital along the axis of Vzz holds 1.70 electrons, and the two across it 1.94 each on average. These counts move charge from anions to cations, so they compare only between sites with like neighbours, and to about 0.03 electron. In our tests such counts followed large changes of a gradient, but not always those of about 10%.", "The remaining notes are on the crystal's structure and ground state.", "Learned potentials relaxed some other structures of this formula and put them higher, and DFT didn't calculate them, so one may still be lower."]}, "run_times": {"this_property": ["r²SCAN+rVV10 single point with electric field gradients (20 atoms, 72 k-points): 7 s on 16 vCPUs (AMD EPYC).", "r²SCAN+rVV10 single point (20 atoms, 72 k-points): 10 s on 16 vCPUs (AMD EPYC).", "Together these used 4.5 vCPU-minutes."]}}